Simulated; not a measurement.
{"formula": "ZrSe3", "space_group": "Cmcm", "property": "orbital make-up of the electronic states", "method": {"name": "r²SCAN+rVV10, with Löwdin's projections of the states", "program": "our DFT code", "known_error": "In our tests on 61 crystals, our DFT code and VASP agreed within 0.05 eV on a centre and 1 point on a share nine times in ten, but another choice of orbitals often changes a share by 10 to 60% of itself, and typically moves a centre by 0.1 eV, or by 0.3 for an early metal's d and 0.7 for a metal's p."}, "notes": ["Our DFT code projects the states on free atoms' orbitals, made orthogonal by Löwdin's method, and our own script averages over energy, so counts and shares are approximate.", "A shell's centre is the mean energy of the middle 80% of its filled states, over all its element's atoms, and its marks are the means around their 10% and 90% points. Its count includes its share of the bonds, so a formally empty shell has one too.", "Energies are from the valence-band top, and states are counted down to −17 eV. A shell may have gaps between its marks, so its centre is a mean and needn't be a level. Weight in a distant band can pull a mark far out, and the centre too.", "The shares of the highest filled and the lowest empty state are means over any states that are degenerate with them. Those within 0.3 eV can differ, since a flatter band nearby can outweigh that state.", "The rest of the states lies in shells that aren't named, such as most elements' outer s, or in no orbital, as between the atoms. Most metals' empty p shells aren't projected on, so their neighbours' counts and shares take in part of that weight.", "These states are calculated without spin–orbit coupling, which would split Se 4p."], "caution": "The crystal's structure or ground state is in some doubt; see the notes after the results.", "values": {"filled_shells": {"Zr 4d": {"electrons_per_atom": 2.8, "centre_eV": null, "lower_mark_eV": null, "upper_mark_eV": -0.9}, "Se 4p": {"electrons_per_atom": 4.3, "centre_eV": -2.84, "lower_mark_eV": -5.2, "upper_mark_eV": -0.9}}, "shares_within_0.3_eV_of_the_valence_band_top_percent": {"Se 4p": 82, "Zr 4d": 17, "the rest": 2}, "shares_within_0.3_eV_of_the_conduction_band_bottom_percent": {"Se 4p": 80, "Zr 4d": 10, "the rest": 10}, "shares_of_the_highest_filled_state_percent": {"Se 4p": 74, "Zr 4d": 25, "the rest": 2}, "shares_of_the_lowest_empty_state_percent": {"Se 4p": 78, "Zr 4d": 12, "the rest": 10}}, "structure": {"cell": {"a": 5.436, "b": 19.131, "c": 3.763}, "sites": [["Zr", "4c", 0, 0.173, 0.25], ["Se", "4c", 0, 0.7232, 0.25], ["Se", "8g", 0.2162, 0.9121, 0.25]], "relaxed_in": "r²SCAN+rVV10", "starting_structure": "a calculated one from the Alexandria database"}, "ground_state": {"method": "r²SCAN+rVV10", "program": "our DFT code", "energy_above_hull_meV_per_atom": 6, "magnetic_order": "none"}, "notes_on_the_results": {"notes": ["Part of Zr 4d lies far down, among the s bands, which pull its lower mark down to −9.3 eV, and can pull its centre too, which comes out at −2.85 eV, so neither is given as a value.", "The remaining notes are on the crystal's structure and ground state.", "The crystal lies 6 meV per atom above another structure of this formula, a measured one (COD 1538873) in space group P2_1/m.", "At its size, the gap in r²SCAN+rVV10 is typically 20 to 40% too narrow, by our tests, and can be under half the real one."]}, "run_times": {"this_property": ["Our DFT code, r²SCAN+rVV10 single point with density of states (8 atoms, 288 k-points, 1,815-point k-mesh for the density of states): 21 s on 16 vCPUs (AMD EPYC)."]}}